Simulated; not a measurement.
{"formula": "LaCoGe3", "space_group": "I4mm", "property": "relaxed structure and ground state", "method": {"name": "MS2", "program": "VASP 6.6.1", "in_general": "The crystal is relaxed with density functional theory in VASP, a plane-wave PAW code, using MS2, a meta-GGA functional, with spin. DFT starts from a learned potential's guess (PET-MAD or PET-OMat) where that lies near the starting structure, and from the starting structure too where the guess goes far. A few collinear magnetic orders are tried wherever a moment survives, and the relaxation keeps the starting symmetry unless such an order lowers it. All this is at 0 K, for perfectly ordered crystals, without zero-point energy, spin–orbit coupling, a Hubbard U or long-range dispersion forces. VASP gives the energies, forces and stresses, and our own optimiser moves the atoms and the cell, with the stress corrected for the finite cutoff. In our tests, runs on one structure settled in states up to 0.17 eV per atom apart, and volumes were up to 8% too small."}, "values": {"volume_Å3_per_atom": 18.06, "density_g_per_cm3": 7.64, "formation_energy_eV_per_atom": -0.617, "band_gap_eV": 0.0, "magnetic_order": "none"}, "structure": {"cell": {"a": 4.306, "c": 9.74}, "sites": [["La", "2a", 0, 0, 0], ["Co", "2a", 0, 0, 0.3337], ["Ge", "2a", 0, 0, 0.5671], ["Ge", "4b", 0, 0.5, 0.2421]], "relaxed_in": "MS2", "starting_structure": "a measured one from the Crystallography Open Database", "before_relaxation": {"space_group": "I4mm", "cell": {"a": 4.35, "c": 9.868}, "sites": [["La", "2a", 0, 0, 0], ["Co", "2a", 0, 0, 0.3361], ["Ge", "2a", 0, 0, 0.5659], ["Ge", "4b", 0, 0.5, 0.2353]]}}, "measured": ["Measured at an unlisted temperature: a = 4.350 Å and c = 9.868 Å (Pecharsky et al., Physical Review B 47, 11839, 1993; COD 1527923). The relaxed volume is 3.3% smaller. In the measured cell, the relaxed fractional coordinates put every atom within 0.05 Å of its measured place."], "notes_on_the_results": {"notes": ["Relaxed LaCoGe₃: space group I4mm, 5 atoms in the primitive cell, 18.06 Å³ per atom, 7.64 g/cm³", "Neighbours: La has 12 Ge (4 at 3.11, 4 at 3.19 and 4 at 3.31 Å) and 5 Co (1 at 3.25 and 4 at 3.45 Å). Co has 5 Ge (1 at 2.27 and 4 at 2.33 Å) and 5 La (1 at 3.25 and 4 at 3.45 Å). Ge1 has 1 Co at 2.27 Å, 4 Ge at 2.75 Å and 4 La at 3.11 Å. Ge2 has 2 Co at 2.33 Å (135° apart), 6 Ge (2 at 2.75 and 4 at 3.05 Å) and 4 La (2 at 3.19 and 2 at 3.31 Å).", "Formation energy: −0.617 eV per atom, from double hcp La (space group P6_3/mmc), ferromagnetic fcc Co (space group Fm-3m, not its usual form) and Ge (space group Fd-3m).", "Magnetism: no moments. No lower state came from starting with parallel or opposed spins.", "Band gap (MS2): none, so it is a metal. The density of states at the Fermi level, averaged over about 0.1 eV, is 0.35 per eV per atom."]}, "run_times": {"this_calculation": ["VASP, MS2 single point, 8 runs: from 3.7 min (5 atoms, 75 k-points, spin-polarised, light settings) to 25 min (10 atoms, 128 k-points, spin-polarised, light settings) on 4 vCPUs (AMD EPYC), summing to 92 min.", "VASP, MS2 single point (10 atoms, 128 k-points, spin-polarised, light settings): 14 min on 16 vCPUs (AMD EPYC).", "The learned potential PET-OMat, finite-difference Hessian to precondition DFT's relaxation (5 atoms): 10 s on 4 vCPUs (AMD EPYC).", "VASP, MS2 relaxation (5 atoms, 200 k-points, 3 steps): 5.2 min on 16 vCPUs (AMD EPYC).", "VASP, MS2 single point with band energies (5 atoms, 512 k-points, bands at 114 k-points): 5.3 min on 16 vCPUs (Intel Xeon).", "Together these used 13 vCPU-hours."]}}